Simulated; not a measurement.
{"formula": "Pd5Al", "space_group": "Pnma", "property": "orbital make-up of the electronic states", "method": {"name": "r²SCAN, with Löwdin's projections of the states", "program": "our DFT code", "known_error": "In our tests on 61 crystals, our DFT code and VASP agreed within 0.05 eV on a centre and 1 point on a share nine times in ten, but another choice of orbitals often changes a share by 10 to 60% of itself, and typically moves a centre by 0.1 eV, or by 0.3 for an early metal's d and 0.7 for a metal's p."}, "notes": ["Our DFT code projects the states on free atoms' orbitals, made orthogonal by Löwdin's method, and our own script averages over energy, so counts and shares are approximate.", "A shell's centre is the mean energy of the middle 80% of its filled states, over all its element's atoms, and its marks are the means around their 10% and 90% points. Its count includes its share of the bonds, so a formally empty shell has one too.", "Energies are from the Fermi level, and states are counted down to −12 eV, or −17 for Al 3p. A shell may have gaps between its marks, so its centre is a mean and needn't be a level. Weight in a distant band can pull a mark far out, and the centre too.", "Densities of states are of both spins, and are converged to about 5%, except beside narrow peaks and in dips. Those at the Fermi level are averaged over about 0.1 eV, so beside a steep edge they take in its tail.", "The rest of the states lies in shells that aren't named, such as most elements' outer s, or in no orbital, as between the atoms. Most metals' empty p shells aren't projected on, so their neighbours' counts and shares take in part of that weight."], "structure": {"cell": {"a": 10.795, "b": 3.995, "c": 8.137}, "sites": [["Pd", "4c", 0.0431, 0.25, 0.2181], ["Pd", "4c", 0.0696, 0.25, 0.5719], ["Pd", "4c", 0.297, 0.25, 0.2152], ["Pd", "4c", 0.3157, 0.25, 0.8853], ["Pd", "4c", 0.3361, 0.25, 0.5444], ["Al", "4c", 0.0794, 0.25, 0.8863]], "relaxed_in": "r²SCAN", "starting_structure": "a calculated one from the Materials Project"}, "values": {"filled_shells": {"Pd 4d": {"electrons_per_atom": 9.3, "centre_eV": -2.69, "lower_mark_eV": -4.7, "upper_mark_eV": -0.7}, "Al 3p": {"electrons_per_atom": 1.9, "centre_eV": -4.02, "lower_mark_eV": -6.1, "upper_mark_eV": -1.2}}, "states_at_the_fermi_level_per_eV_per_atom": 0.55, "mean_states_per_eV_per_atom_in_ranges_from_the_fermi_level": {"−1.5 to 0 eV": 1.45, "−0.3 to 0 eV": 0.74, "0 to 0.3 eV": 0.45, "0 to 1.5 eV": 0.34}, "shares_at_the_fermi_level_percent": {"Pd 4d": 79, "Al 3p": 6, "the rest": 15}, "states_at_the_fermi_level_per_eV_per_atom_of_its_element": {"Pd 4d": 0.53, "Al 3p": 0.2}}, "ground_state": {"method": "r²SCAN", "program": "our DFT code", "energy_above_hull_meV_per_atom": 0, "magnetic_order": "none"}, "notes_on_the_results": {"notes": ["Within 1.5 eV of the Fermi level the density of states, per eV and atom and averaged over about 0.1 eV, is highest (2.07) at −0.85 eV. Within 1.5 eV of the Fermi level it is lowest (0.26) at +0.95 eV."]}, "run_times": {"this_property": ["Our DFT code, r²SCAN single point with density of states (24 atoms, 180 k-points, 816-point k-mesh for the density of states): 2.2 min on 16 vCPUs (Intel Xeon)."]}}